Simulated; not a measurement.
{"formula": "TiGe2O6", "space_group": "C2/c", "property": "point defect", "of": {"defect": "Al on Ge's site"}, "method": {"name": "r²SCAN supercell at one k-point, searched from several starting structures in PBEsol, relaxed in VASP, given its energies by single points in our DFT code, corrected for its size, and set against HSE06's band edges", "program": "VASP 6.6.1 for the supercells' structures, with our DFT code for their energies, our DFT code for the band edges and the permittivity, and pydefect 0.10.1 for the correction", "known_error": "Twenty-four acceptors' levels were 0.26 eV from measured ones on average, and mostly too deep, and localised holes were up to 0.8 eV too deep; formation energies were 0.5 eV off for Schottky and Frenkel pairs, nearly all in halides, and a like calculation of neutral oxygen vacancies was 0.8 eV off. All those tests but the oxygen vacancies' had VASP's energies for the supercells, and not our DFT code's. The cells weren't relaxed again in our DFT code, which would usually change the energies only slightly. A capture's relaxation and emission peak are more sensitive to that."}, "notes": ["Charges from +3 to −1 were calculated, in a supercell of 72 atoms whose images lie 10.0 Å apart. There, at one mean-value k-point, away from Γ, VASP relaxed 18 defect structures with PBEsol, and then, with r²SCAN, the best at each charge that the defect held. A relaxation stops, often at its first step in the second functional, once it is predicted to gain under 4 meV more in the first or 8 meV in the second, and that gain is counted. One that runs out of steps may have up to 50 meV left. The size correction (after Kumagai and Oba) uses a static permittivity of 9.3 to 13.0 by axis.", "Its structure at a charge of +1 isn't described here, and may differ by bonds that are broken or made. Only the nearest neighbours are listed, so longer bonds may be left out. In such a compound of Ti, HSE06's gap may be too wide as well as too narrow, and the levels' depths err with it. The edges' error also passes into the formation energies of charged states, and of those with a shallow or localised carrier.", "The remaining notes are on the crystal's structure and ground state.", "In a wide-gap oxide of Ti, V, Nb, Ta, Mo or W, the gap in r²SCAN is typically 0 to 15% below the measured edge of absorption, by our tests."], "caution": "Some of these results are doubtful; see the notes after them.", "structure": {"cell": {"a": 9.969, "b": 8.89, "c": 5.554, "beta": 109.84}, "sites": [["Ti", "4e", 0, 0.1019, 0.25], ["Ge", "8f", 0.2049, 0.4139, 0.2572], ["O", "8f", 0.1075, 0.0681, 0.6251], ["O", "8f", 0.1346, 0.5232, 0.4444], ["O", "8f", 0.1418, 0.23, 0.2448]], "relaxed_in": "r²SCAN", "starting_structure": "a calculated one from the Materials Project"}, "values": {"host_band_gap_eV": 5.13, "stable_charges": null, "transition_levels": [{"charges": "+2/+1", "above_valence_band_eV": null, "below_conduction_band_eV": null}, {"charges": "+1/0", "above_valence_band_eV": null, "below_conduction_band_eV": null}, {"charges": "0/-1", "above_valence_band_eV": 1.56, "below_conduction_band_eV": 3.56, "kind": "hole localised at the defect"}], "formation_energy_with_fermi_level_at_valence_band_top_eV": {"+2": 0.11, "+1": null, "0": 2.06, "-1": 3.62}, "formation_energy_with_fermi_level_in_mid_gap_eV": 1.06, "growth_for_these_energies": {"favours_the_defect": "most", "chemical_potentials_from_elements_at_0_K_eV": {"Al": -6.67, "Ge": -3.25}, "in_equilibrium_with": ["the phases into which the crystal would decompose, in its place", "O₂ gas at 1000 K and 1 bar", "solid GeO₂ from the Materials Project", "solid Al₂GeO₅ (structure by analogy)"]}, "unpaired_electrons": {"+2": 1, "+1": 0, "0": 1, "-1": 0}, "capture_of_a_carrier": {"charge_before": 0, "captures": "electron", "zero_phonon_line_eV": 3.57, "relaxation_energy_eV": 1.42, "mean_phonon_energy_meV": 58, "huang_rhys_factor": 24.4, "classical_barrier_to_nonradiative_capture_eV": 0.82, "emission_peak_if_radiative_eV": 2.15, "emission_width_at_300_K_eV": 0.75}}, "ground_state": {"method": "r²SCAN", "program": "our DFT code", "energy_above_hull_meV_per_atom": 51, "magnetic_order": "none"}, "notes_on_the_results": {"notes": ["Aligned by the mean electrostatic potential, HSE06's valence-band top lies 0.80 eV below r²SCAN's, and its conduction-band bottom 0.53 eV above r²SCAN's, whose gap is 3.80 eV with the supercell's settings. Unless it is said below, a deep level stays put while those edges move, so its depth changes by that edge's shift.", "The formation energies and levels are from single points in our DFT code with r²SCAN, at the same k-point, on the structures that VASP relaxed: the perfect cell's and the defect's at charges of +3, +2, +1, 0 and −1, and also as the trapped hole distorts it. The elements' energies are our DFT code's too, as the chemical potentials are. The structures, the spins, the orbitals that decide which states count and the relaxation that follows a capture are VASP's. So are r²SCAN's own gap and band edges above, and the energy by which the perfect crystal traps a carrier, which therefore compares only roughly with the energies here.", "The charges' crossing (+2/−1) lies 1.17 eV above the valence-band top. At the level (0/−1) the hole is localised on a single O (one with 1 Al and 1 Ge neighbours). Its energy is taken from the orbital that it empties, in the distorted cell with that orbital filled, since r²SCAN would spread it out, and moves with the valence-band top from r²SCAN to HSE06.", "At a charge of −1, it has 4 O at 1.72 to 1.81 Å, where Ge had 4 O at 1.73 to 1.77 Å. At a charge of +2, with one unpaired electron and 88% of the atoms' spin on two O, it has 4 O at 1.71 to 1.92 Å, where Ge had 4 O at 1.73 to 1.77 Å (of which 1 O is now 2.12 Å away), and lies 0.6 Å off the site, and one O atom has moved 1.3 Å off its site, and two O have formed a bond of 1.37 Å. At a charge of 0 the defect has the localised hole. 83% of its orbital is on one O. The O's bond to Ge, of 1.71 Å, lengthens by 0.11 Å, and its bond to Al, of 1.72 Å, lengthens by 0.21 Å. The O moves 0.19 Å relative to those neighbours.", "These energies put the crystal 51 meV per atom above its competing phases of other formulas, so it is taken as level with them, which narrows the chemical potentials' range or fixes them.", "At a charge of 0 the defect can capture an electron from the conduction-band bottom, which frees 3.57 eV. The atoms then move, by 4.7 amu^½ Å in mass-weighted distance, and give 1.42 eV to phonons, so the emission peaks at 2.15 eV. Of that relaxation, 0.36 eV is the correction for the cell's size, mostly for the ions' polarisation beyond it. The motion and its forces are only those within the cell. By the forces that set off that motion, the phonons' mean energy is 58 meV, and so the Huang–Rhys factor is 24. That makes the band 0.67 eV wide at half its height in the cold, and 0.75 eV at 300 K. The two states' parabolas cross 0.82 eV up, which is the classical barrier to capture without light. Any error in HSE06's gap passes into these energies. Stiff modes rule the phonons' mean energy, so the Huang–Rhys factor is a lower bound. The electron is taken from its band's edge, though by this method it first traps itself in this crystal, by 0.65 eV, which would lower the zero-phonon line by as much. In our tests in GaN, this method's emission peaks were 0.15 to 0.9 eV too low.", "The closed shell at a charge of +1 came out unstable beside a stable open one, from whose structure it wasn't started. So a lower form or spin of it may have been missed, and its energy and levels aren't settled. By this method a hole also traps itself in the perfect crystal, by 0.80 eV, so no more than the rest of its depth binds it to the defect.", "These numbers aren't settled, and are only for information. The charges that came out stable are +2, 0 and −1. With the Fermi level at the valence-band top, the formation energy came out at 1.82 eV at a charge of +1. Counted from the valence-band top, the runs put the level (+2/0) at 0.98 eV.", "O₂ is taken as no richer than at 1000 K and 1 bar, and all else is at 0 K. With the Fermi level less than 1.50 eV below the conduction-band bottom its energy is below zero, so it would form until it had pushed the Fermi level back. No growth is in equilibrium with so unstable a crystal. Its own atoms' chemical potentials are on average 0.05 eV higher than those that are used, and one element's may be many times that, which would shift the formation energies, but not the levels.", "The remaining notes are on the crystal's structure and ground state.", "The crystal's relaxation moved far from the starting structure."]}, "run_times": {"this_property": ["Our DFT code, r²SCAN single point, 8 runs: from 6 s (18 atoms, 36 k-points) to 44 s (72 atoms, 1 k-point, spin-polarised) on 4 vCPUs, summing to 3.8 min.", "Our DFT code, HSE06 single point with band energies (18 atoms, 30 k-points, bands at 3 k-points): 42 s on 16 vCPUs (AMD EPYC).", "Our DFT code, r²SCAN single point with band energies (18 atoms, 90 k-points, bands at 4 k-points): 39 s on 4 vCPUs (AMD EPYC 7R43).", "Our DFT code, r²SCAN DFPT Γ-point phonons, permittivity and Born charges with their ground state (18 atoms, 36 k-points, further k-points of its own for the field's response): 60 s on 16 vCPUs (Intel Xeon).", "pydefect, finite-size charge corrections, 33 runs: 1 to 4 s each on 4 vCPUs, summing to 65 s.", "Our DFT code, r²SCAN single point with band energies (18 atoms, 90 k-points, bands at 14 k-points): 11 s on 4 vCPUs (Intel Xeon).", "Its runs, timed or not, include those on the perfect crystal, and any on an element, but not those behind its hull of competing phases."]}}